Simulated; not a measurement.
{"property": "formation energy and charge levels of a defect in a 2D semiconductor or insulator", "host": "monolayer h-BN (honeycomb)", "formula": "BN", "defect": "Ni on a site of B", "symbol": "Ni_B", "series": ["Atoms on a site of B, in monolayer h-BN, with what is put in changing", "Monolayers with Ni on the site of a cation, with the host changing"], "method": "Plane-wave PAW DFT in our DFT code, on a free-standing monolayer that repeats only in its plane, with no symmetry and no vibrations. r²SCAN+rVV10 made 61 rough relaxations in a cell of 50 sites at one k-point, from different sites, remade bonds, random moves and net spins, and from the lowest neutral shapes among 120 relaxations in a learned potential. The search had no starts from the learned potential PET-MAD. In 3,051 other cases its starts gave a neutral form over 0.1 eV (4% of a typical gap) below the other first starts' in 1.0%, and such a form of another defect in 2.4%. That test covered only neutral states. r²SCAN+rVV10 relaxed the lowest few at each charge in the main cell of 162 sites at Γ, and HSE06, which has no dispersion here, relaxed the lowest few of those, and each charge's shape at the next. r²SCAN+rVV10 also tried HSE06's lowest. rev-vdW-DF2 relaxed only r²SCAN+rVV10's lowest, or failing that HSE06's. Each of these three functionals has its own lattice, which is held. Forces were brought under 0.025 eV/Å. The charges from −2 to +2 were tried. The screened hybrid is a single point on HSE06's structure. It is r²SCAN with a share of exact exchange that follows the sheet's calculated screening, from 18% at short range to 100% at long range. Spin–orbit coupling is only in the values that name it, which are single points with any moment along the normal. Each listed charge's lowest state in the main cell was tested by our DFT code's search for lower electronic states. A charged cell is corrected to a lone defect by our own form of the dielectric-slab correction (after Komsa and others, Phys. Rev. X 4, 031044), with r²SCAN+rVV10's static polarisabilities and the far atoms' potentials.", "lab_check_and_known_error": "This kind missed its lab check for levels, sites and ionisation energies, and passed it for the type of doping. The levels were measured by tunnelling in Mo and W dichalcogenides on substrates, while these sheets are free, and are themselves uncertain by 0.1 to 0.35 eV. With spin–orbit shifts added, HSE06's one-electron levels missed 21 measured depths by 0.30 eV on average (14% of the gap, against a mark of 10%), mostly by being shallower, and ordered 87% of clearly different pairs rightly. Its charge transition levels missed 12 by 0.29 eV (15%), the screened hybrid's by 0.27 (14%), and both ordered only 55% rightly. HSE06 had the measured type of doping in 24 of 26 cases, and the site, shape or spin in 10 of 14, some of them measured on thicker crystals, and two hosts' ionisation energies missed by 3% on average. Before doubtful measurements were set aside those were 25 of 29, 10 of 15 and, for three hosts, 6%. No formation energy was checked against a measurement. In r²SCAN+rVV10, and mostly in Mo and W dichalcogenides, a cell about twice as large moved formation energies and levels by 0.02 eV on average (under 1% of the mean energy or gap), though a shallow carrier's can move by 0.2. In that functional VASP repeated 49 formation energies to 0.02 eV on average (0.7% of their mean size), and 99 levels to under 0.01 eV (0.3% of the gap). In 59 cases from across this kind, a search with three times the starts found an HSE06 state that was over 0.1 eV lower (4% of a typical gap) at 10 of 195 charges, by up to 0.85 eV, though at none in a Mo or W dichalcogenide.", "definitions": "A defect counts as named while its guests stay near their sites and no other atom leaves its own by most of a bond. Other defects of the same atoms, such as swaps, weren't searched in full. Charge transition levels are thermodynamic, between the lowest shapes and spins found at each charge, and include the weakly screened energy of charging a sheet in vacuum. Of the band gaps, only the screened hybrid's and G₀W₀'s have that energy too, so a level just beyond another method's edge (a negative depth) can be inside a free sheet's gap. The screened hybrid's depths can be a few tenths of an eV too large, as its gap is mostly wider than G₀W₀'s and lacks spin–orbit coupling. A substrate or a dielectric would narrow the gap, and make donors and acceptors shallower. A carrier spreads over the cell if its mean weight on the outer half of the atoms is over 60% of that on all. A charge that is only such a carrier isn't counted, and a method that doesn't hold a charge has no value for its levels. A defect that is positive at mid-gap acts as a donor, and one that is negative as an acceptor, while a neutral one may still be a deep trap. There two charges are given where a level lies within 0.1 eV, and a neutral defect's spread carrier counts as given up. The screening length is 2π times the in-plane polarisability. One-electron levels are Kohn–Sham eigenvalues above that method's valence band, aligned by the far atoms with no charge correction. They're among the ten bands on either side of the last filled one, less those that spread over the cell. Without spin or spin–orbit coupling each holds two electrons. HSE06's solid reservoirs have r²SCAN+rVV10's cells, which are scaled to its own minimum unless they hold layers, chains or molecules. In a limit that is rich in one of the host's elements, the monolayer sets the other's, and no further compound is considered. A method in which the monolayer is unstable against its elements has no such limits. Heights count from the bent sheet, and nearest atoms are in Å from the defect's middle, with z along the normal. Moments are Hirshfeld's. A small v is a vacancy.", "notes": ["The bottom of this sheet's conduction band is a weakly bound state near the vacuum level, so depths from it are less sure.", "The functionals differ over magnetic metals, and HSE06 suits them least, so formation energies from metallic Ni are less sure, though the levels don't rest on that. In HSE06, r²SCAN+rVV10 and rev-vdW-DF2 that metal has 0.9, 0.7 and 0.6 μB, and a cohesion of 3.4, 4.8 and 4.9 eV an atom.", "Ni_B(+1) has opposed moments in HSE06, which favours them, so it may be a broken-symmetry stand-in for the true spin state. Its largest moment is 1.0 μB there, and 0.0 in r²SCAN+rVV10.", "Ni_B(+1) bends or strains the whole cell, so its energy depends on the cell's size.", "Ni_B(-1) bends or strains the whole cell, so its energy depends on the cell's size.", "At the charge +2, r²SCAN+rVV10 didn't hold a further hole at the defect.", "At the charge -2, HSE06 didn't hold a further electron at the defect."], "host_values": {"lattice_constants_Å": {"HSE06": [2.495], "r²SCAN+rVV10": [2.499], "rev-vdW-DF2": [2.509]}, "bonds_in_HSE06_Å": {"B–N": [1.44]}, "band_gap_eV": {"HSE06": 5.67, "screened hybrid": 7.72, "r²SCAN+rVV10": 5.21, "rev-vdW-DF2": 4.36, "r²SCAN+rVV10 with spin–orbit coupling": 5.21, "G₀W₀ from r²SCAN, on HSE06's structure": 7.34}, "valence_band_from_the_vacuum_eV": {"HSE06": -6.57, "screened hybrid": -7.85, "r²SCAN+rVV10": -6.04, "rev-vdW-DF2": -5.97, "r²SCAN+rVV10 with spin–orbit coupling": -6.04}, "static_screening_length_in_r²SCAN+rVV10_Å": 8.6, "formation_energy_eV_per_formula_unit": {"HSE06": -2.67, "r²SCAN+rVV10": -2.69, "rev-vdW-DF2": -2.55}}, "formation_energy_when_neutral_eV": {"caution": "Some of these results are doubtful; see the notes after them.", "from fcc Ni and α-B": {"HSE06": 6.62, "r²SCAN+rVV10": 6.85, "rev-vdW-DF2": 6.82}, "on the two limits": "They are lower bounds, since a guest's own compounds with the host's elements may form first, which can raise them by several eV.", "B-rich, with Ni from fcc Ni": {"HSE06": 6.62, "r²SCAN+rVV10": 6.85, "rev-vdW-DF2": 6.82}, "N-rich, with Ni from fcc Ni": {"HSE06": 3.95, "r²SCAN+rVV10": 4.16, "rev-vdW-DF2": 4.27}, "notes_on_the_results": {"caution": ["The defect bends or strains the whole cell, so its energies depend on the cell's size, and a substrate would change them."]}}, "charge_with_the_Fermi_level_at_mid_gap": {"HSE06": "-1", "screened hybrid": "-1", "r²SCAN+rVV10": "-1", "rev-vdW-DF2": "0"}, "charges_stable_within_the_gap": {"HSE06": [0, -1], "screened hybrid": [1, 0, -1]}, "charge_transition_levels": [{"transition": "(+1/0)", "from_the_vacuum_eV": {"HSE06": -6.75, "screened hybrid": -6.86, "r²SCAN+rVV10": -6.37, "rev-vdW-DF2": -6.27, "r²SCAN+rVV10 with spin–orbit coupling": -6.36}, "above_the_valence_band_eV": {"HSE06": -0.18, "screened hybrid": 0.99, "r²SCAN+rVV10": -0.32, "rev-vdW-DF2": -0.3, "r²SCAN+rVV10 with spin–orbit coupling": -0.32}, "below_the_conduction_band_eV": {"HSE06": 5.85, "screened hybrid": 6.73, "r²SCAN+rVV10": 5.53, "rev-vdW-DF2": 4.66, "r²SCAN+rVV10 with spin–orbit coupling": 5.53}}, {"transition": "(0/-1)", "from_the_vacuum_eV": {"HSE06": -4.07, "screened hybrid": -4.25, "r²SCAN+rVV10": -3.67, "rev-vdW-DF2": -3.57, "r²SCAN+rVV10 with spin–orbit coupling": -3.67}, "above_the_valence_band_eV": {"HSE06": 2.5, "screened hybrid": 3.6, "r²SCAN+rVV10": 2.37, "rev-vdW-DF2": 2.4, "r²SCAN+rVV10 with spin–orbit coupling": 2.38}, "below_the_conduction_band_eV": {"HSE06": 3.17, "screened hybrid": 4.12, "r²SCAN+rVV10": 2.83, "rev-vdW-DF2": 1.96, "r²SCAN+rVV10 with spin–orbit coupling": 2.83}}], "agreement_of_the_methods": "HSE06, r²SCAN+rVV10 and rev-vdW-DF2 agree on the sign of the formation energy from the elements, and span 0.23 eV, or 3% of the largest. HSE06, screened hybrid, r²SCAN+rVV10 and rev-vdW-DF2 disagree on its charge at mid-gap. From the vacuum, the 4 functionals' (+1/0) levels span 0.59 eV, or 10% of HSE06's gap. From the vacuum, the 4 functionals' (0/-1) levels span 0.68 eV, or 12% of HSE06's gap.", "states": [{"charge": 1, "method": "HSE06", "net_spin_μB": 0, "structure": "One Ni lies 1.00 Å along the normal from a site of B, with 3 N at 1.78 Å. The sheet bends by 0.6 Å across the cell.", "largest_moments_μB": ["Ni 0.97", "N -0.23", "N -0.22", "N -0.22"], "Bader_charges_e": ["Ni +1.13"], "one_electron_levels_in_the_gap_eV": {"HSE06": ["0.65 (×2): up, empty, 66% on N, 22% on Ni, 12% on B", "4.20: up, empty, 63% on Ni, 24% on N, 13% on B", "5.61: up, empty, 77% on B, 23% on N", "1.95 (×2): down, empty, 68% on Ni, 27% on N, 5% on B", "4.35: down, empty, 62% on Ni, 24% on N, 14% on B", "5.61: down, empty, 77% on B, 23% on N"], "r²SCAN+rVV10 with spin–orbit coupling": ["0.12 (×4): empty", "3.89 (×2): empty", "4.87 (×2): empty", "5.00 (×4): empty", "5.16 (×2): empty"]}, "charge_correction_eV": 0.91, "nearest_atoms": ["Ni 0.00 0.00 1.62", "N 0.00 1.60 0.85", "N 1.39 -0.80 0.85", "N -1.39 -0.80 0.86", "B -1.28 2.20 0.51", "B 1.27 -2.21 0.51", "B 2.55 0.01 0.51", "B 1.28 2.20 0.51", "B -2.55 0.01 0.51", "B -1.27 -2.21 0.51", "N -2.50 1.44 0.44", "N 0.00 -2.89 0.43", "N 2.50 1.44 0.44"], "next_states_found": [{"higher_by_eV": {"HSE06": 0.37}, "net_spin_μB": 2, "structure": "One Ni lies 1.00 Å along the normal from a site of B, with 3 N at 1.77 (×2) and 1.83 Å. The sheet bends by 0.7 Å across the cell."}, {"higher_by_eV": {"HSE06": 0.72}, "net_spin_μB": 4, "structure": "One Ni lies 1.07 Å along the normal from a site of B, with 3 N at 1.81 and 1.83 (×2) Å. The sheet bends by 0.8 Å across the cell."}]}, {"charge": 0, "method": "HSE06", "net_spin_μB": 1, "structure": "One Ni lies 0.93 Å along the normal from a site of B, with 3 N at 1.75 and 1.79 (×2) Å. The sheet bends by 0.8 Å across the cell.", "largest_moments_μB": ["Ni 0.89", "N -0.11", "N 0.11", "N 0.08"], "Bader_charges_e": ["Ni +1.10"], "one_electron_levels_in_the_gap_eV": {"HSE06": ["0.33: up, filled, 68% on N, 19% on Ni, 12% on B", "2.17: up, empty, 47% on N, 44% on Ni, 9% on B", "5.18: up, empty, 53% on Ni, 28% on N, 19% on B", "3.15: down, empty, 61% on Ni, 32% on N, 7% on B", "3.78: down, empty, 66% on Ni, 26% on N, 8% on B", "5.30: down, empty, 49% on Ni, 30% on N, 21% on B"], "r²SCAN+rVV10 with spin–orbit coupling": ["0.09 (×2): filled", "0.13: filled", "0.71: filled", "1.32: empty", "1.97: empty", "2.53: empty", "4.64: empty", "4.80: empty"]}, "nearest_atoms": ["Ni 0.00 0.00 1.67", "N 1.35 -0.78 0.87", "N -1.40 -0.86 0.99", "N 0.04 1.66 1.03", "B 2.51 0.03 0.61", "B 1.24 -2.19 0.60", "B -2.52 -0.03 0.67", "B -1.23 2.21 0.69", "B -1.30 -2.23 0.63", "B 1.27 2.25 0.66", "N -2.47 1.43 0.63", "N 2.50 1.47 0.57", "N -0.02 -2.91 0.55"], "next_states_found": [{"higher_by_eV": {"HSE06": 0.41}, "net_spin_μB": 3, "structure": "One Ni lies 0.96 Å along the normal from a site of B, with 3 N at 1.77 and 1.81 (×2) Å. The sheet bends by 0.9 Å across the cell."}]}, {"charge": -1, "method": "HSE06", "net_spin_μB": 2, "structure": "One Ni lies 1.02 Å along the normal from a site of B, with 3 N at 1.84 Å. The sheet bends by 1.1 Å across the cell.", "largest_moments_μB": ["Ni 1.62", "N 0.09", "N 0.09", "N 0.09"], "Bader_charges_e": ["Ni +1.02"], "one_electron_levels_in_the_gap_eV": {"HSE06": ["0.65 (×2): up, filled, 65% on N, 20% on Ni, 15% on B", "0.82: up, filled, 71% on N, 19% on Ni, 10% on B", "1.66 (×2): up, filled, 61% on N, 27% on Ni, 12% on B", "0.12 (×2): down, filled, 74% on N, 15% on Ni, 12% on B", "1.10 (×2): down, filled, 54% on N, 30% on Ni, 15% on B", "1.19: down, filled, 50% on N, 41% on Ni, 9% on B"], "r²SCAN+rVV10 with spin–orbit coupling": ["0.01 (×2): filled", "0.17 (×2): filled", "0.26: filled", "0.40 (×2): filled", "1.20 (×2): filled", "1.25: filled", "1.71: filled", "1.77 (×2): filled", "2.13 (×2): filled", "4.75 (×2): empty"]}, "charge_correction_eV": 0.89, "nearest_atoms": ["Ni 0.00 0.00 1.96", "N 0.00 1.68 1.23", "N 1.46 -0.84 1.23", "N -1.46 -0.84 1.22", "B -1.30 -2.18 0.84", "B 1.30 -2.18 0.84", "B -2.54 -0.03 0.84", "B -1.24 2.22 0.84", "B 2.54 -0.03 0.84", "B 1.24 2.22 0.84", "N 0.00 -2.89 0.77", "N 2.50 1.45 0.78", "N -2.50 1.45 0.77"]}], "run_times": ["r²SCAN+rVV10 single point in our DFT code (50 atoms): 9 s on 4 vCPUs (AMD EPYC).", "r²SCAN+rVV10 rough relaxations of the search, up to eight in turn, in our DFT code, 16 runs (50 atoms): 39 to 6,398 s each on 4 vCPUs (AMD EPYC 9755).", "relaxations with a learned potential, and not DFT (50 atoms): 3 s on one shared H100.", "r²SCAN+rVV10 single point in our DFT code, 5 runs (162 atoms): 28 to 207 s each on 16 vCPUs (AMD EPYC, AMD EPYC 9755).", "r²SCAN+rVV10 relaxation in our DFT code, 11 runs (162 atoms): 177 to 2,513 s each on 16 vCPUs (AMD EPYC 9755).", "HSE06 single point in our DFT code (162 atoms): 16 s on one H200.", "HSE06 relaxation in our DFT code, 10 runs (162 atoms): 13 to 115 s each on one H100.", "HSE06 search for a lower electronic state in our DFT code, 3 runs (162 atoms): 43 to 58 s each on one H100.", "r²SCAN+rVV10 search for a lower electronic state in our DFT code, 3 runs (162 atoms): 389 to 1,161 s each on 16 vCPUs (Intel Xeon 6975P-C).", "screened hybrid single point in our DFT code (162 atoms): 33 s on one H200.", "screened hybrid single point with a search for a lower electronic state in our DFT code, 3 runs (162 atoms): 102 to 129 s each on one H100.", "rev-vdW-DF2 single point in our DFT code (162 atoms): 27 s on 16 vCPUs (AMD EPYC).", "rev-vdW-DF2 relaxation with a search for a lower electronic state in our DFT code, 3 runs (162 atoms): 303 to 360 s each on 16 vCPUs (AMD EPYC 9755).", "r²SCAN+rVV10 spin–orbit single point in our DFT code (162 atoms): 14 s on one H200.", "r²SCAN+rVV10 spin–orbit single point with a search for a lower electronic state in our DFT code, 3 runs (162 atoms): 17 to 38 s each on one H100."]}